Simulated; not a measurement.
{"formula": "C16H13Br2ClN2O3", "space_group": "P2_1", "property": "refractive index and optical absorption", "method": {"name": "r²SCAN+rVV10 by independent particles, moved to HSE06's gap, without excitons, local fields, phonons or spin–orbit coupling", "program": "dft", "known_error": "In our tests on three crystals of molecules or rare-gas atoms the refractive index was 6 to 9% too high, partly because their relaxed cells are denser than the measured ones."}, "notes": ["Local fields, which are strong in a molecule or a molecular ion, would lower the index most along its bonds, and can halve the birefringence, though they hardly changed a carbonate's.", "The onsets rest on HSE06's gap, which is too narrow in such crystals, and leave out excitons, which lower a real edge and so take back much of that error, or reverse it. In our two tests, that gap lay 0.3 and 0.4 eV above the measured edge of absorption.", "The remaining notes are on the crystal's structure and ground state.", "In a crystal of molecules, the gap in r²SCAN+rVV10 was typically 35 to 45% narrower than by G₀W₀ in our tests."], "values": {"refractive_index_at_long_wavelengths": 1.77, "electronic_permittivity": 3.12, "refractive_index_at_589_nm": 1.81, "refractive_index_at_589_nm_by_polarisation": {"along b": 1.68, "at 43° from a": 1.82, "at 17° from c": 1.93}, "birefringence_at_long_wavelengths": 0.228, "birefringence_at_589_nm": 0.251, "abbe_number": 25, "onset_of_direct_absorption_at_1_per_μm_eV": 4.42, "onset_above_band_gap_eV": 0.02, "onset_of_direct_absorption_at_10_per_μm_eV": 5.05, "direct_absorption_at_589_nm_per_μm": 0, "efficiency_of_an_ideal_solar_cell_0.5_μm_thick_by_direct_absorption_percent": 0.0}, "structure": {"cell": {"a": 8.077, "b": 13.69, "c": 8.388, "beta": 116.02}, "sites": [["C", "2a", 0.0278, 0, 0.2651], ["C", "2a", 0.0419, 0.8007, 0.6067], ["C", "2a", 0.0472, 0.5638, 0.043], ["C", "2a", 0.0939, 0.5524, 0.9019], ["C", "2a", 0.1089, 0.1497, 0.4678], ["C", "2a", 0.1537, 0.6155, 0.1965], ["C", "2a", 0.1829, 0.0638, 0.4052], ["C", "2a", 0.1958, 0.3055, 0.0727], ["C", "2a", 0.2616, 0.5947, 0.927], ["C", "2a", 0.2652, 0.3059, 0.9478], ["C", "2a", 0.2898, 0.357, 0.2291], ["C", "2a", 0.3163, 0.6567, 0.2108], ["C", "2a", 0.3747, 0.6454, 0.0792], ["C", "2a", 0.4267, 0.3576, 0.9852], ["C", "2a", 0.4486, 0.9611, 0.5752], ["C", "2a", 0.4503, 0.4059, 0.2548], ["H", "2a", 0.0548, 0.4698, 0.6732], ["H", "2a", 0.066, 0.3418, 0.5], ["H", "2a", 0.0986, 0.9398, 0.2354], ["H", "2a", 0.1068, 0.8449, 0.7258], ["H", "2a", 0.0708, 0.2659, 0.0488], ["H", "2a", 0.1102, 0.6235, 0.3007], ["H", "2a", 0.1437, 0.775, 0.564], ["H", "2a", 0.1967, 0.2663, 0.824], ["H", "2a", 0.2709, 0.0907, 0.3461], ["H", "2a", 0.2431, 0.361, 0.3316], ["H", "2a", 0.2639, 0.0066, 0.6644], ["H", "2a", 0.5051, 0.6747, 0.0948], ["H", "2a", 0.4836, 0.3601, 0.8894], ["O", "2a", 0.0396, 0.2189, 0.345], ["O", "2a", 0.112, 0.1544, 0.6133], ["O", "2a", 0.5052, 0.9643, 0.4612], ["N", "2a", 0.2928, 0.0056, 0.5584], ["N", "2a", 0.4808, 0.9065, 0.864], ["Br", "2a", 0.1732, 0.0072, 0.9699], ["Br", "2a", 0.3455, 0.5822, 0.7492], ["Cl", "2a", 0.4493, 0.7252, 0.3975]], "relaxed_in": "r²SCAN+rVV10", "starting_structure": "a measured one from the Crystallography Open Database"}, "ground_state": {"method": "r²SCAN+rVV10", "program": "dft", "energy_above_hull_meV_per_atom": 295, "magnetic_order": "none"}, "notes_on_the_results": {"notes": ["Every transition is moved up by 0.85 eV, which makes the least direct gap 4.41 eV, as in HSE06. That is also its band gap, to within 0.02 eV.", "The transition across r²SCAN+rVV10's least direct gap, at Γ, is weak: its Kane energy 2|p|²/m is 0.27 eV, as a mean over polarisations. That is summed over the 2 transitions within about 0.03 eV of the lowest. The first transition at that point whose mean Kane energy is 1 eV or more lies 0.65 eV higher.", "The polarisations' onsets lie close together: their spread, from where one reaches 1 per μm to where all do, is 0.07 eV.", "Up to 11 eV, the mean ε₂, smoothed by 0.1 eV, has 7 peaks, of which the lowest in energy and the most prominent are 0.44 at 4.6 eV, 6.4 at 5.3 eV, 3.3 at 6.0 eV and 2.8 at 10.4 eV."]}, "run_times": {"this_property": ["HSE06 single point with band energies (74 atoms, 10 k-points, bands at 6 k-points): 64 s on 32 vCPUs (Intel Xeon).", "r²SCAN+rVV10 single point with independent-particle optics (74 atoms, 24 k-points, 318 bands, k·p interpolation between the k-points): 2.1 min on 16 vCPUs (Intel Xeon).", "r²SCAN+rVV10 single point with independent-particle optics (74 atoms, 24 k-points, 1 k-point for the optics, 116 empty bands): 67 s on 16 vCPUs (Intel Xeon).", "Together these used 86 vCPU-minutes."]}}